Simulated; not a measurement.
{"formula": "AgAuZn4", "space_group": "C2/m", "property": "electric field gradients and quadrupole couplings", "method": {"name": "r²SCAN", "program": "dft", "known_error": "These runs use's own PAW data, which differ from the ground state's."}, "notes": ["The gradients are for atoms at rest. Vzz is the tensor's principal value of largest size. A coupling is the size of eQVzz/h, for the isotope's tabulated quadrupole moment Q (Stone, IAEA, INDC(NDS)-0833, 2021). A site's number counts its element's sites in the structure's order.", "Spin–orbit coupling is left out, which can move the gradients at and beside Au. In our tests it moved some heavy elements' by next to nothing, and Bi's in Bi₂Se₃ by over half."], "caution": "Some of these results are doubtful; see the notes after them.", "values": {"sites": {"Ag": {"Vzz_1e21_V_per_m2": 3.58, "asymmetry": 0.64}, "Au": {"Vzz_1e21_V_per_m2": 8.98, "asymmetry": 0.3, "Vzz_axis": "at 50° to its shortest bond (to Zn)", "isotope": "197Au", "quadrupole_coupling_size_MHz": 119, "highest_NQR_line_MHz": 60.3}, "Zn1": {"Vzz_1e21_V_per_m2": -0.43, "asymmetry": 0.15, "isotope": "67Zn", "quadrupole_coupling_size_MHz": 1.26, "highest_NQR_line_MHz": 0.375}, "Zn2": {"Vzz_1e21_V_per_m2": 0.46, "asymmetry": 0.29, "isotope": "67Zn", "quadrupole_coupling_size_MHz": 1.36, "highest_NQR_line_MHz": 0.403}}}, "structure": {"cell": {"a": 11.264, "b": 2.888, "c": 5.77, "beta": 104.86}, "sites": [["Ag", "2a", 0, 0, 0], ["Au", "2c", 0, 0, 0.5], ["Zn", "4i", 0.3267, 0, 0.1651], ["Zn", "4i", 0.329, 0, 0.6626]], "relaxed_in": "r²SCAN", "starting_structure": "a calculated one from the Alexandria database"}, "ground_state": {"method": "r²SCAN", "program": "dft", "energy_above_hull_meV_per_atom": 64, "magnetic_order": "none"}, "notes_on_the_results": {"notes": ["By Löwdin's projections in the DFT code, Au's d orbitals hold 9.78 electrons, and dxy + dx²−y² − (dxz + dyz)/2 − dz² is −0.01, with z along the axis of Vzz. These counts move charge from anions to cations, so they compare only between sites with like neighbours, and to about 0.03 electron. A positive imbalance makes Vzz more positive, but uneven p orbitals, which aren't counted, often outweigh it.", "The gradient at Au is less sure than the known error says. Those of linear gold(I) were 11 to 38% too small, and those of square-planar gold(III) up to 1.9 mm/s off, most of all where the measured one is near zero.", "At Ag, Zn1 and Zn2, a coarser mesh of k-points may change the gradient by up to a quarter, or by 0.04 × 10²¹ V/m² where it is small.", "The remaining notes are on the crystal's structure and ground state.", "Started from a learned potential's guess instead, DFT relaxes the crystal into another form, with space group C2/m and 15.06 Å³ per atom, which is 21 meV per atom lower, and which the energy above the hull doesn't count."]}, "run_times": {"this_property": ["r²SCAN single point with electric field gradients (6 atoms, 4,320 k-points): 59 s on 4 vCPUs (Intel Xeon).", "r²SCAN single point with electric field gradients on a coarser k-mesh as a check (6 atoms, 2,112 k-points): 74 s on 4 vCPUs (Intel Xeon).", "r²SCAN single point (6 atoms, 972 k-points): 61 s on 4 vCPUs (Intel Xeon).", "Together these used 13 vCPU-minutes."]}}